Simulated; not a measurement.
{"formula": "Y4SnBi3", "space_group": "Pm-3m", "property": "plasma frequency and Fermi velocity", "method": {"name": "r²SCAN+rVV10", "program": "The DFT code and BoltzTraP2 26.3.1", "known_error": "In our tests on 28 metals, its plasma frequencies missed the measured ones by 13% in the median and were mostly too high, most of all in the magnets Fe and FeSn, at 1.7 and 2.6 times the measured."}, "notes": ["BoltzTraP2 interpolated the bands from 44 irreducible k-points. The sums over the Fermi surface are at 300 K, without spin–orbit coupling. The plasma frequency is Drude's, unscreened. All electrons are taken to have one mean free path λ, which isn't calculated. Correlations that make electrons heavier are left out."], "structure": {"cell": {"a": 6.27}, "sites": [["Y", "1a", 0, 0, 0], ["Y", "3c", 0, 0.5, 0.5], ["Sn", "1b", 0.5, 0.5, 0.5], ["Bi", "3d", 0.5, 0, 0]], "relaxed_in": "r²SCAN+rVV10", "starting_structure": "a calculated one from the Alexandria database"}, "values": {"plasma_frequency_eV": 3.18, "rms_fermi_velocity_1e5_m_per_s": 6.68, "resistivity_times_mean_free_path_1e-16_ohm_m2": 33.0}, "ground_state": {"method": "r²SCAN+rVV10", "program": "dft", "energy_above_hull_meV_per_atom": 58, "magnetic_order": "none"}, "notes_on_the_results": {"notes": ["On their own k-mesh, these sums have 0.27 states per eV and atom at the Fermi level."]}, "run_times": {"this_property": ["r²SCAN+rVV10 single point with band energies, 2 runs (8 atoms, 256 k-points): 10 s (bands at 28 k-points) and 11 s (bands at 44 k-points) on 4 vCPUs (AMD EPYC).", "r²SCAN+rVV10 single point with band energies (8 atoms, 256 k-points, bands at 320 k-points): 13 s on 16 vCPUs (AMD EPYC).", "BoltzTraP2, band interpolation and Boltzmann transport, 2 runs (8 atoms): 3 s (6 bands, 28 irreducible k-points) and 3 s (7 bands, 44 irreducible k-points) on 4 vCPUs (AMD EPYC).", "Together these used 5.3 vCPU-minutes."]}}